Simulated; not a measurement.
{"formula": "C36H44", "space_group": "P-1", "property": "spin–orbit splittings at the band edges", "method": {"name": "r²SCAN with spin–orbit coupling", "program": "dft", "known_error": "In our tests on 11 semiconductors with no atom heavier than tellurium, r²SCAN's split-off energies were typically 5% under the measured ones (in Carrier and Wei, arXiv:cond-mat/0403409), while its gaps are usually too narrow, and its spin splittings have had only one test against measurement (Sakano et al., arXiv:1205.3005)."}, "notes": ["The bands, and so the gap, were made self-consistent with spin–orbit coupling, with no atom moved.", "The crystal has an inversion, which with time reversal keeps every level twofold, so no band's spins are split.", "Coordinates of k are in the reciprocal axes of the conventional cell.", "The remaining notes are on the crystal's structure and ground state.", "In a crystal of molecules, the gap in r²SCAN+rVV10 was typically 35 to 45% narrower than by G₀W₀ in our tests."], "structure": {"cell": {"a": 8.208, "b": 8.773, "c": 9.025, "alpha": 87.66, "beta": 79.12, "gamma": 86.61}, "sites": [["C", "2i", 0.0013, 0.2757, 0.0579], ["C", "2i", 0.0161, 0.1655, 0.8149], ["C", "2i", 0.0615, 0.9168, 0.2947], ["C", "2i", 0.0714, 0.8085, 0.0358], ["C", "2i", 0.0972, 0.6999, 0.4879], ["C", "2i", 0.1592, 0.3356, 0.0128], ["C", "2i", 0.1717, 0.2218, 0.7692], ["C", "2i", 0.182, 0.8108, 0.3677], ["C", "2i", 0.2225, 0.5853, 0.5406], ["C", "2i", 0.2297, 0.4233, 0.1132], ["C", "2i", 0.2393, 0.8735, 0.9835], ["C", "2i", 0.2483, 0.3063, 0.8635], ["C", "2i", 0.3272, 0.8327, 0.8255], ["C", "2i", 0.3844, 0.4727, 0.0603], ["C", "2i", 0.41, 0.3621, 0.8109], ["C", "2i", 0.4072, 0.1655, 0.3663], ["C", "2i", 0.4744, 0.4419, 0.9102], ["C", "2i", 0.5006, 0.8936, 0.7846], ["H", "2i", 0.0044, 0.6397, 0.4436], ["H", "2i", 0.0364, 0.0365, 0.6165], ["H", "2i", 0.0286, 0.7645, 0.5836], ["H", "2i", 0.0646, 0.7012, 0.8288], ["H", "2i", 0.1274, 1.0138, 0.2375], ["H", "2i", 0.1667, 0.5145, 0.637], ["H", "2i", 0.1588, 0.4464, 0.2251], ["H", "2i", 0.2256, 0.9983, 0.9915], ["H", "2i", 0.239, 0.2003, 0.6556], ["H", "2i", 0.2638, 0.8793, 0.418], ["H", "2i", 0.2531, 0.8763, 0.7421], ["H", "2i", 0.2629, 0.7455, 0.2793], ["H", "2i", 0.2779, 0.5086, 0.4499], ["H", "2i", 0.2793, 0.1304, 0.3934], ["H", "2i", 0.3211, 0.8359, 0.0624], ["H", "2i", 0.3235, 0.6432, 0.5741], ["H", "2i", 0.3379, 0.7082, 0.8169], ["H", "2i", 0.4026, 0.2904, 0.3645], ["H", "2i", 0.4292, 0.1418, 0.1268], ["H", "2i", 0.4731, 0.3397, 0.6964], ["H", "2i", 0.4699, 0.1249, 0.4585], ["H", "2i", 0.492, 0.0189, 0.7819]], "relaxed_in": "r²SCAN+rVV10", "starting_structure": "a measured one from the Crystallography Open Database"}, "values": {"r²SCAN_gap_without_the_coupling_eV": 2.47, "r²SCAN_gap_with_the_coupling_eV": 2.47, "valence_top_at": "zone-boundary point k = (0.5, 0, 0.5)", "conduction_bottom_at": "zone-boundary point k = (0, 0.5, 0.5)", "valence_spin_splitting_meV": 0, "valence_spin_splitting_coefficient_α_eV_Å": 0, "conduction_spin_splitting_meV": 0, "conduction_spin_splitting_coefficient_α_eV_Å": 0}, "ground_state": {"method": "r²SCAN+rVV10", "program": "dft", "energy_above_hull_meV_per_atom": 100, "magnetic_order": "none"}, "notes_on_the_results": {"notes": ["Without the coupling, neither edge is a threefold level that lies clear of the other bands, so no split-off energy is given."]}, "run_times": {"this_property": ["r²SCAN single point, 2 runs (80 atoms): 14 s (3×3×3 k-mesh) and 17 s (72 k-points) on 16 vCPUs.", "r²SCAN single point with band energies, 3 runs (80 atoms, 3×3×3 k-mesh): from 30 s (bands at 15 k-points) to 55 s (bands at 96 k-points) on 16 vCPUs (Intel Xeon), summing to 2.0 min.", "r²SCAN+SOC single point with band energies (80 atoms, 3×3×3 k-mesh, with a search for the band edges over many further k-points): 59 s on 16 vCPUs (Intel Xeon).", "Together these used 56 vCPU-minutes."]}}